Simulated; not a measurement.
{"formula": "La2MgIn8", "space_group": "P4/mmm", "property": "surface energy and work function", "of": {"face": "(1 0 0)", "terminations": ["5 In, with La2MgIn3 at 2.45 Å beneath it as cut", "La2MgIn3, with 5 In at 2.45 Å beneath it as cut"]}, "method": {"name": "r²SCAN on a slab", "program": "dft", "known_error": "In our r²SCAN tests, work functions were 0.2 eV too low on average and up to 0.7 (37 faces of 16 crystals), and five elements' mean surface energies within 21% of measurement; compounds' are untested."}, "notes": ["The surface stress is rough: in our test on one face of a metal, it went from 0.8 to 1.9 N/m with the mesh and the thickness.", "The cut breaks 16.5 In–In (3.33 to 3.46 Å), 13.2 La–In (3.33 to 3.46 Å) and 3.3 Mg–In (2.92 Å) bonds per nm², for the two new faces together.", "The slab's two sides differ, so its energy and stress are their means, and any pair of numbers is in the order of the terminations.", "The slab is bare and stoichiometric. A learned potential (PET-OMat) chose its cut and starting positions, from which r²SCAN relaxed it, with its middle held. A reconstruction may have been missed, and no other thickness was tried."], "values": {"mean_surface_energy_J_per_m2": 0.73, "work_function_eV": [4.21, 3.3], "mean_tensile_surface_stress_averaged_over_directions_N_per_m": 1.3, "outer_atoms_move_out_from_slab_middle_A": [{"In": {"least": 0.02, "greatest": 0.22}}, {"La": -0.07, "Mg": 0.25, "In": {"least": -0.29, "greatest": 0.05}}]}, "structure": {"cell": {"a": 4.893, "c": 12.397}, "sites": [["La", "2g", 0, 0, 0.3113], ["Mg", "1a", 0, 0, 0], ["In", "2e", 0, 0.5, 0.5], ["In", "2h", 0.5, 0.5, 0.3111], ["In", "4i", 0, 0.5, 0.1289]], "relaxed_in": "r²SCAN", "starting_structure": "a calculated one from the Alexandria database", "slab": {"atoms": 33, "thickness_A": 14.7, "surface_cell": {"a": 4.89, "b": 12.4, "gamma": 90.0}}}, "ground_state": {"method": "r²SCAN", "program": "dft", "energy_above_hull_meV_per_atom": 25, "magnetic_order": "none"}, "run_times": {"this_property": ["The learned potential PET-OMat, first guess at the structure, which DFT may not use (11 atoms): 9 s on 4 vCPUs (AMD EPYC).", "The learned potential PET-OMat, screening and relaxations of candidate slabs, 3 runs (at most 112 atoms): from 29 s (1 face) to 6.6 min (13 faces) on 16 vCPUs (AMD EPYC), summing to 7.7 min.", "r²SCAN relaxation in a fixed cell, 4 runs (cell with vacuum): from 14 s (11 atoms, 64 k-points, 4 steps) to 4.1 min (44 atoms, 18 k-points, 7 steps) on 16 vCPUs (Intel Xeon), summing to 6.4 min.", "r²SCAN single point, 7 runs: from 9 s (11 atoms, 864 k-points) to 2.1 min (11 atoms, 800 k-points) on 16 vCPUs, summing to 5.2 min.", "r²SCAN single point (11 atoms, 144 k-points, cell with vacuum): 41 s on 4 vCPUs (Intel Xeon).", "Together these used 5.2 vCPU-hours.", "These runs were for 4 cuts of its faces together."]}}